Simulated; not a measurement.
{"formula": "Sr3TeO6", "space_group": "P2_1/c", "property": "lattice thermal conductivity", "of": {"temperature_K": 600}, "method": {"name": "the phonons' Boltzmann equation with three-phonon, four-phonon and isotope scattering, and wave-like tunnelling between branches, on forces from r²SCAN", "program": "The DFT code, phono3py 4.13 and FourPhonon 1.3, with our own scripts for the force constants", "known_error": "In our test of r²SCAN near 300 K on 7 crystals with such strongly damped phonons, it was typically a factor of 1.4 from the measured value, and mostly too low."}, "notes": ["The crystal is taken as perfectly ordered, and any mixing of its elements on one kind of site, as in a solid solution, would usually lower the conductivity, and greatly if their masses differ widely.", "The conductivity is a mean over directions, for the perfect lattice as it is at 0 K, whether or not that survives to this temperature.", "The force constants were fitted to the forces in 70 randomly displaced supercells, with Born charges found by perturbation theory with r²SCAN.", "The strongest bonds set the cubic forces' share, which says little of a loosely held atom.", "The carriers' medians are weighted by the heat that each mode carries, and that of the free path needn't be the product of the other two. These medians follow whichever modes still carry the heat, so more scattering can raise them.", "Branches are counted from the lowest at each wavevector.", "The phonons' mesh has 315 wavevectors, and a listed mode's share of the heat is that of all its equivalent wavevectors together. The modes nearest Γ also stand for the longer waves that the mesh misses, so their shares, and those of the lowest frequencies, depend on the mesh. The four-phonon rates are sampled at random, so the lifetime and share of a mode that is scattered mostly that way can be far off.", "Tunnelling between branches is in the conductivity, and is left out of the shares of the heat and of the medians.", "An element's sites are numbered in the order in which the structure lists them.", "Wavevectors q are in the reciprocal axes of the conventional cell.", "The values leave out spin–orbit coupling.", "The remaining notes are on the crystal's structure and ground state.", "The gap in r²SCAN is typically 20 to 30% too narrow, by our tests."], "caution": "Some of these results are doubtful; see the notes after them.", "structure": {"cell": {"a": 5.866, "b": 6.054, "c": 10.222, "beta": 124.85}, "sites": [["Sr", "2a", 0, 0, 0], ["Sr", "4e", 0.2605, 0.047, 0.7476], ["Te", "2d", 0.5, 0, 0.5], ["O", "4e", 0.185, 0.0423, 0.2816], ["O", "4e", 0.2768, 0.6779, 0.0433], ["O", "4e", 0.3895, 0.2374, 0.0602]], "relaxed_in": "r²SCAN", "starting_structure": "a calculated one from the Materials Project"}, "values": {"conductivity_W_per_m_K": 1.3, "conductivity_by_axis_W_per_m_K": {"a": 1.2, "b": 1.2, "c": 1.3}, "principal_conductivities_W_per_m_K": [1.2, 1.2, 1.4], "isotopically_pure_conductivity_W_per_m_K": 1.3, "conductivity_in_100_nm_grains_W_per_m_K": 1.2, "conductivity_by_axis_within_one_100_nm_grain_W_per_m_K": {"a": 1.1, "b": 1.1, "c": 1.2}, "frequency_below_which_heat_is_carried_in_100_nm_grains_cm-1": {"50%": 57, "90%": 197}, "percent_of_heat_by_the_lowest_three_branches_in_100_nm_grains": 66, "lattice_thermal_diffusivity_mm2_per_s": 0.48, "isochoric_heat_capacity_MJ_per_m3_K": 2.61, "heat_carriers": {"median_free_path_nm": 8.5, "median_speed_km_per_s": 2.9, "median_lifetime_ps": 2.7, "percent_of_heat_capacity_that_carries_half_the_heat": 0.39}, "frequency_below_which_heat_is_carried_cm-1": {"50%": 50, "90%": 179}, "percent_of_heat_by_frequency_cm-1": {"0 to 50": 50, "50 to 100": 28, "100 to 150": 9, "150 to 200": 5, "200 to 250": 2, "250 to 300": 0, "300 to 350": 0, "350 to 400": 1, "400 to 450": 2, "over 450": 4}, "percent_of_heat_by_branch": {"1": 21, "2": 26, "3": 24, "4": 2, "5": 1, "6": 2, "7 to 60": 24}, "modes_that_carry_the_most_heat": [{"branch": 3, "at": "q = (1/9, 0, −1/5)", "equivalent_wavevectors": 2, "frequency_cm-1": 42, "speed_km_per_s": 5.7, "lifetime_ps": 6.3, "percent_of_heat": 4.1}, {"branch": 3, "at": "q = (0, 0, 1/5)", "equivalent_wavevectors": 2, "frequency_cm-1": 48, "speed_km_per_s": 5.8, "lifetime_ps": 4.5, "percent_of_heat": 3.3}, {"branch": 2, "at": "q = (0, 1/7, 0)", "equivalent_wavevectors": 2, "frequency_cm-1": 28, "speed_km_per_s": 3.5, "lifetime_ps": 10, "percent_of_heat": 3.1}, {"branch": 3, "at": "q = (0, 1/7, 1/5)", "equivalent_wavevectors": 4, "frequency_cm-1": 63, "speed_km_per_s": 5.2, "lifetime_ps": 2.7, "percent_of_heat": 2.8}, {"branch": 2, "at": "q = (1/9, 0, 0)", "equivalent_wavevectors": 2, "frequency_cm-1": 28, "speed_km_per_s": 3.5, "lifetime_ps": 11, "percent_of_heat": 2.8}, {"branch": 3, "at": "q = (1/9, 1/7, −1/5)", "equivalent_wavevectors": 4, "frequency_cm-1": 60, "speed_km_per_s": 5.1, "lifetime_ps": 2.7, "percent_of_heat": 2.8}, {"branch": 3, "at": "q = (0, 1/7, 0)", "equivalent_wavevectors": 2, "frequency_cm-1": 45, "speed_km_per_s": 5.4, "lifetime_ps": 3.8, "percent_of_heat": 2.7}, {"branch": 1, "at": "q = (1/9, 0, 0)", "equivalent_wavevectors": 2, "frequency_cm-1": 24, "speed_km_per_s": 3.2, "lifetime_ps": 11, "percent_of_heat": 2.5}], "heat_capacity_weighted_anharmonic_linewidth_percent_of_frequency": 7.4, "cubic_forces_at_classical_thermal_displacements_percent_of_harmonic": 20, "four_phonon_percent_of_heat_carrying_phonons_scattering": 27, "tunnelling_percent_of_conductivity": 42}, "ground_state": {"method": "r²SCAN", "program": "dft", "energy_above_hull_meV_per_atom": 6, "magnetic_order": "none"}, "notes_on_the_results": {"notes": ["The direction of the lowest principal value lies along b.", "The conductivity would be 26% higher without four-phonon scattering, and unchanged in the relaxation-time approximation.", "Our own correction for the longest sound waves, which phono3py's mesh samples poorly, gives 11% of the conductivity.", "The grains' walls are taken to scatter every phonon. The conductivity in grains includes 0.53 W/(m K) of tunnelling, which was calculated again with the walls' scattering added to the modes' widths. The values by axis within one grain include tunnelling.", "Tunnelling isn't calculated again for the mean values without four-phonon scattering and with one isotope of each element, but is held at 0.53 W/(m K).", "By the fitted force constants, the lowest optical mode at Γ is 83 cm⁻¹, with 55% of its kinetic energy on Sr (50% on Sr2), 26% on Te and 19% on O; and the lowest mode of the waves that double the cell, at q = (1/2, 0, 0), is 25 cm⁻¹, with 64% of its kinetic energy on Sr (37% on Sr2 and 27% on Sr1) and 36% on O (16% on O1 and 11% on O3). Under 40 cm⁻¹ the fit can be off by tens of cm⁻¹, and can hide a weak instability. A mode can be low because its atoms are heavy, so these shares needn't show which atom is held most loosely.", "At 600 K its phonons are strongly damped. Heat then also shifts their frequencies, which is left out, and can change the value by a third or more.", "A separate calculation of its harmonic spectrum, by frozen waves, found no imaginary mode at its own wavevectors.", "The remaining notes are on the crystal's structure and ground state.", "The crystal lies 6 meV per atom above another structure of this formula, a measured one (COD 8104520) in space group P-1."]}, "run_times": {"this_property": ["Drawing of randomly displaced supercells: 2 s on 4 vCPUs (Intel Xeon).", "r²SCAN single point, 58 runs: from 6 s (60 atoms, 2×2×2 k-mesh) to 53 s (100 atoms, 6 k-points) on 16 vCPUs, summing to 15 min.", "r²SCAN single point, 16 runs: from 28 s to 47 s (both of those: 60 atoms, 4 k-points) on 4 vCPUs (Intel Xeon), summing to 9.8 min.", "r²SCAN DFPT permittivity and Born charges with their ground state (20 atoms, 36 k-points, further k-points of its own for the field's response): 4 s on one H100 GPU.", "phono3py and FourPhonon, phonon Boltzmann transport with three-phonon scattering and randomly sampled four-phonon processes, after a fit of force constants to given forces (20 atoms, 315 three-phonon q-points): 5.0 min on 16 vCPUs (Intel Xeon).", "Together these used 6.1 vCPU-hours and 4 s of an H100."]}}